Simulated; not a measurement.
{"material": "amorphous Hf₅₉La₄₁ oxide", "family": "amorphous high-κ oxides", "design": {"base": "Hf", "second": "La", "second_percent": 41, "third": null, "third_percent": 0, "fourth": null, "fourth_percent": 0, "nitrogen": 0}, "nominal_atomic_percent": {"Hf": 21.11, "La": 14.67, "O": 64.22}, "method": "One cell of this glass, which learned potentials quenched from the melt and DFT then relaxed. One cell's values scatter about the glass's. Springs kept the hot anions from pairing. So fast a quench leaves more disorder than a real glass has, and the composition may really crystallise or unmix. VASP then calculated the cells in r²SCAN+rVV10 at one k-point, without spin. A cell counts as relaxed if no force is over 0.15 eV/Å. A learned potential proposes how the ions follow a strain or a field, and directions in which it slides are pinned. That can leave one cell's modulus a fifth too high. The moduli are Voigt's averages, an upper bound. Neighbours are counted within 1.32 times the cation's usual distance to its three nearest anions, and their means are over the cations. The mean bond length averages each kind of bond's median. The formation energy is from the elements' crystals and molecules, whose runs had their own cutoff and k-meshes, with no correction. The electrons' responses are plain r²SCAN's. The spectrum is of independent electrons on a finer mesh, with the empty bands raised by HSE06's shift. Tauc's line is fitted where α is 30,000 to 200,000 per cm, and no gap is given where it ends well below the cells' lowest transitions. The index is at 633 nm, from ε∞ in a finite field, with that spectrum's dispersion.", "check_against_measurements": {"summary": "Against measurements on dense films and bulk glasses of oxides and oxynitrides, this method's mean error, and its root-mean-square error in a change, were: density 1% low and 5% (45 cases); Young's modulus 18% low and 21% (29 cases); index 1% high and 3% (34 cases); dielectric constant κ 3% low and 37% (76 cases); Tauc gap 13% low and 23% (31 cases, and 1 with no value). Over amorphous materials of all sorts, they were 1% high and 2% for 50 bond lengths, and 1% high and 13% for 53 coordination numbers. No formation energy or thermal conductivity was compared.", "properties": {"density": {"bar": "met", "least_change_taken_as_resolved": "12%"}, "Young's modulus": {"bar": "missed, with an error in a change of 21% (23% among films), against a bar of 11% and 64% for predicting no change", "least_change_taken_as_resolved": "26%"}, "refractive index": {"bar": "missed, with an error in a change of 4.1% among films, against a bar of 3.5% and 19% for predicting no change", "least_change_taken_as_resolved": "7%"}, "dielectric constant κ": {"bar": "missed, with an error in a change of 37% (45% among films), against a bar of 15% and 90% for predicting no change", "least_change_taken_as_resolved": "57%"}, "Tauc gap": {"bar": "missed, with an error in a change of 23%, against a bar of 9% and 39% for predicting no change", "least_change_taken_as_resolved": "26%"}, "mean bond length": {"bar": "missed, with an error in a change of 2.7% among films, against a bar of 2% and 22% for predicting no change", "least_change_taken_as_resolved": "4%"}, "mean coordination number": {"bar": "missed, with an error in a change of 13% (15% among films), against a bar of 10% and 69% for predicting no change", "least_change_taken_as_resolved": "17%"}}}, "known_limit": "In the comparison with measurements, five of nine films with much La or Zr had a calculated κ of 1.6 to 1.8 times the measured one, though two of LaLuO₃ had a third too little. So a rise in κ that comes from adding either may not be real.", "atoms_in_the_cell": {"Hf": 21, "La": 14, "O": 63}, "density_g_per_cm3": 8.07, "youngs_modulus_gpa": 112.734, "mean_coordination": 6.657, "mean_bond_length_angstrom": 2.268, "formation_energy_ev_per_atom": -3.751, "static_dielectric_constant": 20.706, "refractive_index": 2.076, "tauc_gap_ev": 5.447, "bulk_modulus_gpa": 108.226, "shear_modulus_gpa": 42.496, "electronic_dielectric_constant": 4.185, "hse06_gap_between_levels_at_gamma_ev": 5.158, "failures": [], "structure_from_the_learned_potential": {"cubic_cell_side_angstrom": 11.183, "positions_angstrom": {"Hf": [[0.091, 2.248, 6.016], [10.391, 9.534, 10.033], [4.506, 7.936, 9.765], [7.407, 9.034, 8.931], [8.882, 0.646, 8.632], [9.811, 3.706, 2.604], [4.8, 4.547, 2.346], [4.185, 3.708, 5.526], [10.364, 8.536, 3.487], [1.197, 6.435, 8.937], [6.122, 6.727, 7.057], [4.251, 8.371, 3.411], [3.874, 0.6, 10.93], [2.763, 0.162, 5.514], [5.722, 1.544, 7.756], [7.759, 3.574, 5.05], [2.203, 2.87, 8.069], [1.36, 9.862, 1.465], [9.754, 0.444, 2.436], [2.967, 7.415, 6.263], [5.618, 9.795, 6.112]], "La": [[1.947, 2.415, 2.953], [8.814, 10.578, 5.647], [2.156, 6.398, 1.501], [5.756, 1.016, 3.427], [9.899, 7.543, 6.934], [9.25, 3.995, 8.381], [7.528, 9.473, 1.148], [4.397, 4.459, 10.122], [1.965, 10.116, 8.496], [0.288, 1.688, 10.764], [7.367, 6.934, 3.892], [9.837, 6.322, 0.519], [0.855, 5.434, 4.678], [7.244, 2.169, 0.038]], "O": [[2.254, 4.647, 9.064], [5.21, 1.689, 9.781], [2.548, 7.259, 4.277], [2.025, 3.5, 6.094], [3.198, 4.072, 1.176], [3.714, 1.751, 4.562], [5.544, 8.656, 7.946], [6.114, 8.824, 2.874], [0.063, 3.324, 4.231], [3.051, 8.832, 1.892], [0.225, 10.406, 3.023], [3.844, 9.998, 10.07], [6.189, 2.593, 6.033], [10.079, 6.806, 4.575], [7.478, 2.241, 8.489], [10.562, 9.188, 5.409], [6.242, 8.58, 10.55], [5.922, 4.025, 0.743], [8.296, 4.733, 3.492], [8.894, 9.984, 3.328], [0.076, 5.104, 2.273], [4.42, 0.127, 6.911], [0.405, 8.011, 1.948], [6.682, 11.009, 4.995], [10.482, 5.821, 8.682], [1.204, 6.512, 6.736], [6.97, 10.903, 7.676], [2.9, 7.696, 8.425], [8.816, 7.634, 2.23], [2.242, 0.567, 1.115], [7.799, 7.147, 8.19], [10.895, 0.121, 9.164], [3.167, 4.351, 3.802], [2.49, 9.418, 6.295], [9.405, 2.131, 9.975], [10.898, 2.057, 1.876], [4.935, 6.456, 2.763], [4.241, 5.616, 6.313], [9.065, 4.06, 0.785], [8.947, 8.262, 10.569], [0.249, 8.357, 8.67], [9.757, 1.135, 6.804], [4.206, 3.004, 7.59], [0.814, 6.434, 10.881], [8.059, 10.741, 10.15], [5.352, 6.189, 8.858], [2.481, 1.655, 9.755], [0.178, 2.986, 8.026], [1.765, 0.994, 7.129], [1.144, 9.505, 10.724], [7.379, 8.443, 5.919], [4.192, 10.234, 4.381], [1.092, 0.991, 4.698], [7.141, 5.395, 5.916], [3.78, 6.594, 11.007], [4.921, 7.919, 5.492], [7.912, 0.666, 1.643], [5.194, 0.835, 1.19], [5.721, 3.568, 3.839], [8.771, 2.073, 3.791], [9.217, 9.661, 8.113], [10.368, 10.766, 0.673], [9.454, 3.69, 6.134]]}}, "structure_relaxed_by_dft": {"cubic_cell_side_angstrom": 11.13, "positions_angstrom": {"Hf": [[0.01, 2.271, 5.96], [10.36, 9.519, 9.985], [4.496, 7.865, 9.733], [7.369, 8.984, 8.909], [8.827, 0.665, 8.573], [9.777, 3.72, 2.556], [4.818, 4.512, 2.327], [4.152, 3.682, 5.496], [10.341, 8.487, 3.464], [1.212, 6.4, 8.922], [6.087, 6.689, 7.011], [4.255, 8.33, 3.405], [3.874, 0.564, 10.876], [2.672, 0.162, 5.444], [5.661, 1.545, 7.723], [7.716, 3.528, 5.02], [2.159, 2.84, 8.0], [1.371, 9.813, 1.453], [9.759, 0.47, 2.506], [2.936, 7.368, 6.245], [5.539, 9.772, 6.119]], "La": [[1.946, 2.453, 2.912], [8.739, 10.481, 5.634], [2.185, 6.355, 1.542], [5.68, 0.937, 3.378], [9.85, 7.484, 6.931], [9.165, 4.013, 8.368], [7.518, 9.475, 1.144], [4.373, 4.381, 10.056], [1.981, 10.104, 8.445], [0.292, 1.69, 10.705], [7.376, 6.91, 3.866], [9.828, 6.314, 0.442], [0.84, 5.427, 4.66], [7.218, 2.121, 0.021]], "O": [[2.216, 4.594, 9.044], [5.163, 1.727, 9.747], [2.508, 7.229, 4.251], [2.006, 3.492, 6.037], [3.218, 3.952, 1.174], [3.659, 1.744, 4.534], [5.517, 8.606, 7.925], [6.1, 8.833, 2.886], [0.041, 3.357, 4.182], [3.06, 8.784, 1.878], [0.267, 10.336, 3.033], [3.852, 9.938, 9.994], [6.123, 2.596, 6.013], [9.973, 6.76, 4.56], [7.416, 2.252, 8.453], [10.534, 9.124, 5.39], [6.213, 8.524, 10.526], [5.922, 3.996, 0.726], [8.209, 4.663, 3.443], [8.873, 9.927, 3.324], [0.092, 5.095, 2.235], [4.331, 0.143, 6.896], [0.427, 7.977, 1.916], [6.614, 10.98, 5.001], [10.41, 5.812, 8.806], [1.163, 6.459, 6.73], [6.899, 10.856, 7.64], [2.894, 7.647, 8.385], [8.804, 7.603, 2.194], [2.294, 0.579, 1.152], [7.758, 7.087, 8.165], [10.835, 0.138, 9.097], [3.164, 4.371, 3.764], [2.487, 9.367, 6.248], [9.36, 2.139, 9.91], [10.861, 2.073, 1.851], [4.953, 6.421, 2.783], [4.202, 5.59, 6.279], [9.068, 4.073, 0.721], [8.888, 8.261, 10.494], [0.258, 8.322, 8.638], [9.652, 1.135, 6.743], [4.164, 3.01, 7.569], [0.882, 6.452, 10.858], [7.996, 10.731, 10.1], [5.317, 6.134, 8.809], [2.458, 1.577, 9.663], [0.142, 2.989, 7.973], [1.702, 0.995, 7.051], [1.177, 9.533, 10.644], [7.33, 8.386, 5.907], [4.146, 10.199, 4.352], [1.008, 1.014, 4.636], [7.099, 5.344, 5.884], [3.791, 6.52, 10.985], [4.878, 7.887, 5.478], [7.94, 0.712, 1.679], [5.289, 0.666, 1.116], [5.7, 3.483, 3.789], [8.822, 2.015, 3.854], [9.162, 9.625, 8.068], [10.348, 10.699, 0.7], [9.415, 3.713, 6.108]]}}, "run_times": ["melt and quench on the learned potential PET-MAD-S 1.6 (with VASP's single points, to correct its pressure), 6 runs (98 to 103 atoms): 3,716 to 12,374 s each on 4 vCPUs (AMD EPYC, Intel Xeon).", "r²SCAN+rVV10 relaxation in VASP, 6 runs (98 to 103 atoms): 585 to 4,659 s each on 16 vCPUs (AMD EPYC, Intel Xeon).", "r²SCAN response to a field in VASP, 4 runs (98 to 103 atoms): 1,738 to 3,389 s each on 16 vCPUs (AMD EPYC, Intel Xeon).", "r²SCAN+rVV10 force constants in VASP, 4 runs (98 to 103 atoms): 907 to 2,552 s each on 16 vCPUs (AMD EPYC).", "r²SCAN+rVV10 elastic constants in VASP, 6 runs (98 to 103 atoms): 1,480 to 4,938 s each on 16 vCPUs (AMD EPYC).", "HSE06 levels in VASP, 4 runs (98 to 103 atoms): 347 to 561 s each on 16 vCPUs (AMD EPYC, Intel Xeon).", "r²SCAN optical spectrum in VASP, 4 runs (98 to 103 atoms): 807 to 1,720 s each on 16 vCPUs (AMD EPYC)."]}